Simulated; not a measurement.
{"material": "amorphous Hf₅₃Ti₁₉Ta₁₈Zr₁₀ oxide", "family": "amorphous high-κ oxides", "design": {"base": "Hf", "second": "Zr", "second_percent": 10, "third": "Ti", "third_percent": 19, "fourth": "Ta", "fourth_percent": 18, "nitrogen": 0}, "nominal_atomic_percent": {"Hf": 17.15, "O": 67.64, "Ta": 5.83, "Ti": 6.15, "Zr": 3.24}, "method": "One cell of this glass, which learned potentials quenched from the melt and DFT then relaxed. One cell's values scatter about the glass's. Springs kept the hot anions from pairing. So fast a quench leaves more disorder than a real glass has, and the composition may really crystallise or unmix. VASP then calculated the cells in r²SCAN+rVV10 at one k-point, without spin. A cell counts as relaxed if no force is over 0.15 eV/Å. A learned potential proposes how the ions follow a strain or a field, and directions in which it slides are pinned. That can leave one cell's modulus a fifth too high. The moduli are Voigt's averages, an upper bound. Neighbours are counted within 1.32 times the cation's usual distance to its three nearest anions, and their means are over the cations. The mean bond length averages each kind of bond's median. The formation energy is from the elements' crystals and molecules, whose runs had their own cutoff and k-meshes, with no correction. The electrons' responses are plain r²SCAN's. The spectrum is of independent electrons on a finer mesh, with the empty bands raised by HSE06's shift. Tauc's line is fitted where α is 30,000 to 200,000 per cm, and no gap is given where it ends well below the cells' lowest transitions. The index is at 633 nm, from ε∞ in a finite field, with that spectrum's dispersion.", "check_against_measurements": {"summary": "Against measurements on dense films and bulk glasses of oxides and oxynitrides, this method's mean error, and its root-mean-square error in a change, were: density 1% low and 5% (45 cases); Young's modulus 18% low and 21% (29 cases); index 1% high and 3% (34 cases); dielectric constant κ 3% low and 37% (76 cases); Tauc gap 13% low and 23% (31 cases, and 1 with no value). Over amorphous materials of all sorts, they were 1% high and 2% for 50 bond lengths, and 1% high and 13% for 53 coordination numbers. No formation energy or thermal conductivity was compared.", "properties": {"density": {"bar": "met", "least_change_taken_as_resolved": "12%"}, "Young's modulus": {"bar": "missed, with an error in a change of 21% (23% among films), against a bar of 11% and 64% for predicting no change", "least_change_taken_as_resolved": "26%"}, "refractive index": {"bar": "missed, with an error in a change of 4.1% among films, against a bar of 3.5% and 19% for predicting no change", "least_change_taken_as_resolved": "7%"}, "dielectric constant κ": {"bar": "missed, with an error in a change of 37% (45% among films), against a bar of 15% and 90% for predicting no change", "least_change_taken_as_resolved": "57%"}, "Tauc gap": {"bar": "missed, with an error in a change of 23%, against a bar of 9% and 39% for predicting no change", "least_change_taken_as_resolved": "26%"}, "mean bond length": {"bar": "missed, with an error in a change of 2.7% among films, against a bar of 2% and 22% for predicting no change", "least_change_taken_as_resolved": "4%"}, "mean coordination number": {"bar": "missed, with an error in a change of 13% (15% among films), against a bar of 10% and 69% for predicting no change", "least_change_taken_as_resolved": "17%"}}}, "atoms_in_the_cell": {"Hf": 17, "O": 69, "Ta": 6, "Ti": 6, "Zr": 4}, "density_g_per_cm3": 7.818, "youngs_modulus_gpa": 127.703, "mean_coordination": 6.242, "mean_bond_length_angstrom": 2.061, "formation_energy_ev_per_atom": -3.511, "static_dielectric_constant": 19.933, "refractive_index": 2.166, "tauc_gap_ev": 4.54, "bulk_modulus_gpa": 128.157, "shear_modulus_gpa": 47.867, "electronic_dielectric_constant": 4.52, "hse06_gap_between_levels_at_gamma_ev": 4.454, "failures": [], "structure_from_the_learned_potential": {"cubic_cell_side_angstrom": 10.779, "positions_angstrom": {"Hf": [[0.05, 9.101, 5.086], [9.361, 6.801, 6.936], [0.716, 3.129, 7.393], [6.366, 0.472, 7.481], [3.77, 5.094, 8.079], [3.156, 1.25, 8.272], [7.554, 6.83, 3.95], [7.248, 10.167, 4.42], [0.597, 0.282, 0.686], [10.103, 0.056, 7.83], [5.95, 2.206, 10.623], [2.304, 8.614, 1.875], [7.152, 5.432, 9.286], [3.954, 9.821, 5.067], [2.32, 6.953, 5.385], [7.472, 9.054, 9.658], [5.424, 9.749, 2.038]], "O": [[7.494, 7.586, 5.98], [2.087, 9.071, 5.581], [0.311, 8.958, 1.182], [4.198, 0.829, 6.581], [8.443, 5.418, 10.752], [10.715, 10.588, 9.68], [4.806, 5.167, 2.278], [6.445, 8.438, 3.446], [9.023, 9.05, 3.98], [3.869, 2.736, 3.063], [8.32, 3.673, 5.212], [0.151, 6.063, 0.803], [1.323, 1.754, 2.382], [9.71, 2.075, 7.37], [5.771, 2.975, 4.69], [4.15, 3.224, 0.355], [4.226, 8.724, 0.62], [0.362, 7.198, 5.845], [5.689, 5.725, 7.546], [6.213, 5.438, 4.705], [10.574, 0.325, 5.609], [6.854, 8.856, 0.721], [2.067, 4.109, 1.363], [2.518, 5.265, 4.125], [10.439, 2.57, 4.604], [5.159, 1.194, 9.023], [6.506, 3.578, 9.327], [1.973, 1.817, 10.608], [1.372, 7.447, 3.355], [9.889, 8.978, 7.033], [2.445, 5.653, 6.857], [8.154, 5.133, 7.527], [4.779, 0.804, 1.149], [1.996, 2.863, 5.814], [4.259, 7.756, 5.68], [7.62, 1.197, 0.176], [10.615, 4.947, 3.073], [8.779, 7.084, 2.249], [1.23, 1.091, 7.752], [4.553, 3.616, 6.805], [9.128, 6.107, 4.948], [5.578, 9.218, 8.736], [2.47, 10.596, 1.29], [7.639, 5.009, 2.757], [10.445, 6.802, 8.73], [2.774, 0.713, 4.487], [2.98, 10.166, 8.897], [3.937, 7.278, 8.356], [7.514, 7.425, 8.56], [2.631, 3.245, 8.5], [6.556, 2.779, 1.858], [5.849, 9.741, 6.143], [7.072, 2.187, 6.78], [9.191, 8.428, 10.54], [7.357, 10.509, 2.345], [2.847, 6.623, 1.45], [8.116, 1.3, 3.897], [3.755, 9.024, 3.189], [7.997, 10.666, 8.609], [9.664, 0.347, 1.671], [10.621, 4.713, 6.468], [5.317, 5.83, 10.334], [5.362, 0.058, 3.895], [8.105, 0.086, 6.148], [9.186, 3.217, 1.57], [1.926, 8.078, 10.206], [2.751, 5.28, 9.889], [0.265, 3.777, 9.331], [0.794, 10.177, 3.465]], "Ta": [[1.585, 5.569, 2.573], [3.693, 8.64, 9.587], [8.851, 1.823, 5.575], [5.987, 4.051, 3.143], [0.091, 7.483, 10.375], [3.161, 1.85, 1.549]], "Ti": [[1.01, 1.061, 4.115], [8.265, 1.614, 1.816], [1.745, 3.702, 10.222], [9.145, 5.078, 1.566], [4.01, 5.255, 0.598], [9.972, 4.461, 4.818]], "Zr": [[3.788, 2.437, 5.169], [6.546, 4.174, 6.374], [8.81, 9.047, 1.828], [5.784, 7.78, 7.06]]}}, "structure_relaxed_by_dft": {"cubic_cell_side_angstrom": 10.767, "positions_angstrom": {"Hf": [[0.045, 9.099, 5.082], [9.337, 6.806, 6.928], [0.708, 3.13, 7.4], [6.34, 0.458, 7.475], [3.763, 5.088, 8.077], [3.149, 1.26, 8.276], [7.534, 6.802, 3.938], [7.246, 10.132, 4.426], [0.607, 0.285, 0.696], [10.08, 0.062, 7.825], [5.946, 2.205, 10.608], [2.323, 8.605, 1.856], [7.145, 5.443, 9.269], [3.946, 9.815, 5.057], [2.311, 6.938, 5.379], [7.477, 9.049, 9.647], [5.425, 9.734, 2.035]], "O": [[7.472, 7.6, 5.944], [2.078, 9.058, 5.552], [0.325, 8.95, 1.176], [4.187, 0.819, 6.578], [8.434, 5.43, 10.743], [10.697, 10.57, 9.678], [4.839, 5.18, 2.252], [6.435, 8.418, 3.428], [9.014, 9.029, 3.973], [3.916, 2.772, 3.051], [8.301, 3.668, 5.213], [0.163, 6.052, 0.813], [1.33, 1.761, 2.374], [9.691, 2.079, 7.367], [5.779, 2.943, 4.707], [4.158, 3.242, 0.347], [4.226, 8.716, 0.621], [0.353, 7.193, 5.827], [5.681, 5.717, 7.539], [6.193, 5.408, 4.704], [10.558, 0.327, 5.622], [6.849, 8.862, 0.716], [2.075, 4.091, 1.372], [2.511, 5.243, 4.13], [10.42, 2.574, 4.606], [5.149, 1.19, 9.024], [6.469, 3.596, 9.308], [1.998, 1.807, 10.588], [1.38, 7.44, 3.339], [9.869, 8.966, 7.029], [2.429, 5.637, 6.855], [8.14, 5.13, 7.511], [4.779, 0.815, 1.147], [1.988, 2.835, 5.816], [4.242, 7.745, 5.661], [7.607, 1.184, 0.161], [10.599, 4.947, 3.076], [8.759, 7.058, 2.243], [1.222, 1.098, 7.765], [4.536, 3.598, 6.809], [9.107, 6.097, 4.945], [5.576, 9.206, 8.732], [2.48, 10.591, 1.307], [7.632, 4.972, 2.764], [10.431, 6.789, 8.717], [2.781, 0.713, 4.452], [2.978, 10.156, 8.88], [3.911, 7.274, 8.315], [7.516, 7.425, 8.525], [2.617, 3.254, 8.497], [6.558, 2.754, 1.861], [5.835, 9.723, 6.131], [7.065, 2.171, 6.791], [9.181, 8.419, 10.53], [7.354, 10.491, 2.35], [2.85, 6.608, 1.438], [8.128, 1.282, 3.891], [3.758, 9.013, 3.18], [7.983, 10.66, 8.596], [9.651, 0.34, 1.659], [10.605, 4.708, 6.465], [5.303, 5.88, 10.285], [5.367, 0.057, 3.89], [8.087, 0.074, 6.156], [9.18, 3.206, 1.569], [1.933, 8.073, 10.202], [2.744, 5.278, 9.884], [0.255, 3.766, 9.34], [0.767, 10.188, 3.459]], "Ta": [[1.581, 5.568, 2.571], [3.704, 8.633, 9.564], [8.824, 1.815, 5.579], [5.964, 4.019, 3.153], [0.101, 7.475, 10.362], [3.168, 1.861, 1.546]], "Ti": [[1.004, 1.078, 4.113], [8.252, 1.605, 1.812], [1.744, 3.71, 10.222], [9.135, 5.078, 1.572], [4.024, 5.278, 0.597], [9.956, 4.458, 4.816]], "Zr": [[3.787, 2.436, 5.163], [6.541, 4.151, 6.383], [8.806, 9.036, 1.824], [5.766, 7.765, 7.042]]}}, "run_times": ["melt and quench on the learned potential PET-MAD-S 1.6 (with VASP's single points, to correct its pressure), 6 runs (99 to 102 atoms): 5,203 to 6,144 s each on 4 vCPUs (AMD EPYC).", "r²SCAN+rVV10 relaxation in VASP, 6 runs (99 to 102 atoms): 461 to 2,030 s each on 16 vCPUs (AMD EPYC, Intel Xeon).", "r²SCAN response to a field in VASP, 4 runs (99 to 102 atoms): 1,815 to 2,434 s each on 16 vCPUs (AMD EPYC, Intel Xeon).", "r²SCAN+rVV10 force constants in VASP, 4 runs (99 to 102 atoms): 952 to 1,127 s each on 16 vCPUs (AMD EPYC).", "r²SCAN+rVV10 elastic constants in VASP, 6 runs (99 to 102 atoms): 940 to 3,419 s each on 16 vCPUs (AMD EPYC, Intel Xeon).", "HSE06 levels in VASP, 4 runs (99 to 102 atoms): 193 to 335 s each on 16 vCPUs (AMD EPYC, Intel Xeon).", "r²SCAN optical spectrum in VASP, 4 runs (99 to 102 atoms): 650 to 1,174 s each on 16 vCPUs (AMD EPYC, Intel Xeon)."]}